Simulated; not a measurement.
{"formula": "Zr2Ir3Si4", "space_group": "Cmce", "property": "Bader charges", "method": {"name": "r²SCAN, with Bader's analysis of the density", "program": "our DFT code", "known_error": "In our tests on over 100 crystals, our DFT code's and VASP's mean charges of an element differed by 0.01 e in the median, and by about 0.3 e at most, in perchlorates, where our DFT code's match a calculation with all the electrons."}, "notes": ["Sites are numbered by element in the order of the structure's list, and are given only where an element's atoms differ by 0.05 e or more.", "A Bader charge is not an oxidation state: in a salt it's usually smaller, and in an alloy it also counts how the atoms share the space.", "Our own script averages the atoms' charges, and gives any maximum of the density on a bond between two like atoms of a non-metal or metalloid to those atoms.", "Electrons between the atoms, as in an electride, count as an atom's unless the density has a maximum there.", "The values leave out spin–orbit coupling."], "values": {"mean_charges_e": {"Zr": 1.61, "Ir": -1.87, "Si": 0.6}, "charges_of_unlike_sites_e": {"Ir1": -2.28, "Ir2": -1.66, "Si1": 0.36, "Si2": 0.83}, "mean_basin_volumes_Å3": {"Zr": 13.5, "Ir": 21.1, "Si": 11.6}}, "structure": {"cell": {"a": 5.491, "b": 14.29, "c": 6.962}, "sites": [["Zr", "8f", 0, 0.0981, 0.3997], ["Ir", "4a", 0, 0, 0], ["Ir", "8e", 0.25, 0.2681, 0.25], ["Si", "8e", 0.25, 0.4366, 0.25], ["Si", "8f", 0, 0.1779, 0.0249]], "relaxed_in": "r²SCAN", "starting_structure": "a calculated one from the Alexandria database"}, "ground_state": {"method": "r²SCAN", "program": "our DFT code", "energy_above_hull_meV_per_atom": 14, "magnetic_order": "none"}, "run_times": {"this_property": ["Our DFT code, r²SCAN single point with Bader charges (18 atoms, 320 k-points): 28 s on 16 vCPUs (Intel Xeon)."]}}